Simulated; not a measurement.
{"formula": "Cs2OsI2Cl4", "space_group": "I4/mmm", "property": "Bader charges", "method": {"name": "r²SCAN+rVV10, with Bader's analysis of the density", "program": "our DFT code", "known_error": "In our tests on over 100 crystals, our DFT code's and VASP's mean charges of an element differed by 0.01 e in the median, and by about 0.3 e at most, in perchlorates, where our DFT code's match a calculation with all the electrons."}, "notes": ["A Bader charge is not an oxidation state: in a salt it's usually smaller, and in an alloy it also counts how the atoms share the space.", "Our own script averages the atoms' charges, and gives any maximum of the density on a bond between two like atoms of a non-metal or metalloid to those atoms.", "The values leave out spin–orbit coupling.", "The remaining notes are on the crystal's structure and ground state.", "Without a U, the gap in r²SCAN+rVV10 of a compound with moments on an open d shell can be several times too narrow.", "The magnetic orders were compared without spin–orbit coupling, which is strong on Os, and can change which is lowest.", "r²SCAN+rVV10 can choose the wrong magnetic order, or give one to a crystal that really has none."], "caution": "The crystal's structure or ground state is in some doubt; see the notes after the results.", "values": {"mean_charges_e": {"Cs": 0.86, "Os": 1.23, "I": -0.34, "Cl": -0.57}, "mean_basin_volumes_Å3": {"Cs": 37.1, "Os": 15.1, "I": 43.4, "Cl": 29.8}}, "structure": {"cell": {"a": 7.795, "c": 9.714}, "sites": [["Cs", "4d", 0, 0.5, 0.25], ["Os", "2a", 0, 0, 0], ["I", "4e", 0, 0, 0.2785], ["Cl", "8h", 0.2126, 0.2126, 0]], "relaxed_in": "r²SCAN+rVV10", "starting_structure": "a calculated one from the Alexandria database"}, "ground_state": {"method": "r²SCAN+rVV10", "program": "our DFT code", "energy_above_hull_meV_per_atom": 28, "magnetic_order": "antiferromagnetic", "kind_of_order_is_decided_in_this_method": false}, "notes_on_the_results": {"notes": ["The remaining notes are on the crystal's structure and ground state.", "The magnetic order is undecided, since the lowest states are too close to rank with confidence. The spins lie 7.3 Å or more apart and hardly couple, so they would be paramagnetic at all but the lowest temperatures.", "A distortion to a lower symmetry strains the crystal by up to 0.3%, which is averaged out in the structure that is given.", "By the formula's charges, its Os has four 5d electrons, and in an octahedron spin–orbit coupling usually leaves such an ion with no moment (J = 0). So the real crystal may well have no moments on Os, and no order of them. In our tests K₂OsBr₆ and Ba₂YIrO₆ kept their moments even with the coupling, though both are really non-magnetic (Warzanowski et al., doi:10.1103/PhysRevB.108.125120, 2023; and Hammerath et al., arXiv:1707.06027, 2017)."]}, "run_times": {"this_property": ["Our DFT code, r²SCAN+rVV10 single point with Bader charges (18 atoms, 72 k-points, spin-polarised): 31 s on 16 vCPUs (Intel Xeon)."]}}